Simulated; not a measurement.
{"formula": "CeMoO4Br", "space_group": "Pc", "property": "orbital make-up of the electronic states", "method": {"name": "r²SCAN+U (U = 1 eV on Ce and 2.7 eV on Mo), with Löwdin's projections of the states", "program": "dft", "known_error": "We haven't tested it with a U on an f shell, and without a U another choice of orbitals often changes a share by 10 to 60% of itself, and typically moves a centre by 0.1 eV, or by 0.3 for an early metal's d and 0.7 for a metal's p."}, "notes": ["The DFT code projects the states on free atoms' orbitals, made orthogonal by Löwdin's method, and our own script averages over energy, so counts and shares are approximate.", "A shell's centre is the mean energy of the middle 80% of its filled states, over all its element's atoms, and its marks are the means around their 10% and 90% points. Its count includes its share of the bonds, so a formally empty shell has one too.", "What a shell has below the lowest energy that is counted, as in the 2s bands of N, O and F, is left out, so its count can be short.", "Energies are from the valence-band top, and states are counted down to −12 eV. A shell may have gaps between its marks, so its centre is a mean and needn't be a level. Weight in a distant band can pull a mark far out, and the centre too.", "The U lowers the filled states of the shell that it acts on and raises the empty ones, so these figures depend on its size.", "The shares of the highest filled and the lowest empty state are means over any states that are degenerate with them. Those within 0.3 eV can differ, since a flatter band nearby can outweigh that state.", "The rest of the states lies in shells that aren't named, such as most elements' outer s, or in no orbital, as between the atoms. Most metals' empty p shells aren't projected on, so their neighbours' counts and shares take in part of that weight.", "The d shell of Ce is wide enough to take in part of the neighbours' states, so its weight in the filled states can be too high.", "These states are calculated without spin–orbit coupling, which would split Br 4p and Ce 4f.", "The remaining notes are on the crystal's structure and ground state.", "In our tests on UO₂, CeO₂ and CeF₃, the gap in r²SCAN+U was about 1 to 3 eV too narrow (against the measured gaps in Chen and Kaltsoyannis, J. Phys. Chem. C 126, 11426, 2022; Lukens et al., Chemical Science, 2023; and Itoh et al., Journal of Luminescence, 2009).", "r²SCAN+U can choose the wrong magnetic order, or give one to a crystal that really has none."], "caution": "The crystal's structure or ground state is in some doubt; see the notes after the results.", "values": {"filled_shells": {"Ce 5d": {"electrons_per_atom": 1.1, "centre_eV": -4.41, "lower_mark_eV": -6.5, "upper_mark_eV": -2.2}, "Ce 4f": {"electrons_per_atom": 1.2, "centre_eV": -0.25, "lower_mark_eV": -3.0, "upper_mark_eV": 0.0}, "Mo 4d": {"electrons_per_atom": 3.3, "centre_eV": -6.11, "lower_mark_eV": -7.0, "upper_mark_eV": -4.7}, "O 2p": {"electrons_per_atom": 4.7, "centre_eV": -4.4, "lower_mark_eV": -6.5, "upper_mark_eV": -2.8}, "Br 4p": {"electrons_per_atom": 5.4, "centre_eV": -2.41, "lower_mark_eV": -3.9, "upper_mark_eV": -1.3}}, "shares_within_0.3_eV_of_the_valence_band_top_percent": {"Ce 4f": 97, "Br 4p": 1, "O 2p": 1, "Mo 4d": 1}, "shares_within_0.3_eV_of_the_conduction_band_bottom_percent": {"Mo 4d": 54, "O 2p": 27, "Ce 4f": 11, "Ce 5d": 4, "the rest": 3}, "shares_of_the_highest_filled_state_percent": {"Ce 4f": 95, "Br 4p": 3, "O 2p": 1}, "shares_of_the_lowest_empty_state_percent": {"Mo 4d": 60, "O 2p": 27, "Ce 5d": 6, "Ce 4f": 5, "the rest": 2}, "other_spins_edge_below_the_valence_band_top_eV": 0.81, "other_spins_edge_above_the_conduction_band_bottom_eV": 0.0, "top_and_bottom_have_opposite_spins": true}, "structure": {"cell": {"a": 9.816, "b": 5.876, "c": 7.992, "beta": 90.03}, "sites": [["Ce", "2a", 0, 0.0495, 0], ["Ce", "2a", 0.4381, 0.4497, 0.2486], ["Mo", "2a", 0.5789, 0.0026, 0.0331], ["Mo", "2a", 0.8594, 0.494, 0.783], ["O", "2a", 0.4916, 0.2686, 0.522], ["O", "2a", 0.496, 0.2623, 0.9689], ["O", "2a", 0.5671, 0.063, 0.2499], ["O", "2a", 0.6843, 0.5072, 0.2435], ["O", "2a", 0.754, 0.0143, 0.4959], ["O", "2a", 0.8706, 0.4353, 0.0002], ["O", "2a", 0.943, 0.2317, 0.2725], ["O", "2a", 0.9464, 0.2377, 0.7199], ["Br", "2a", 0.1927, 0.4958, 0.9973], ["Br", "2a", 0.2455, 0.0024, 0.2478]], "relaxed_in": "r²SCAN+U (U = 1 eV on Ce and 2.7 eV on Mo)", "starting_structure": "a measured one from the Crystallography Open Database"}, "ground_state": {"method": "r²SCAN+U", "program": "dft", "energy_above_hull_meV_per_atom": 0, "magnetic_order": "ferromagnetic", "kind_of_order_is_decided_in_this_method": false}, "notes_on_the_results": {"notes": ["The remaining notes are on the crystal's structure and ground state.", "One compound that might be among its lowest competing phases, CeMo₁₆O₄₄ (space group R-3, with 61 atoms in its primitive cell), went uncalculated, so the energy above the hull may be too low.", "The magnetic order is undecided, since the lowest states are too close to rank with confidence.", "The electrons with a U may settle in several states, and this is the lowest that a search found in this cell."]}, "run_times": {"this_property": ["r²SCAN+U single point with density of states (28 atoms, 60 k-points, 420-point k-mesh for the density of states, spin-polarised): 7.0 min on 16 vCPUs (AMD EPYC)."]}}